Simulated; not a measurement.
{"formula": "Mg(NO3)2", "space_group": "Pca2_1", "property": "electric field gradients and quadrupole couplings", "method": {"name": "r²SCAN", "program": "dft", "known_error": "In our tests on 74 crystals, 83 quadrupole couplings of various elements lay typically 10% from the measured ones, and within 25% four times in five, though small ones can be far off."}, "notes": ["The gradients are for atoms at rest. Vzz is the tensor's principal value of largest size. A coupling is the size of eQVzz/h, for the isotope's tabulated quadrupole moment Q (Stone, IAEA, INDC(NDS)-0833, 2021). A site's number counts its element's sites in the structure's order.", "The remaining notes are on the crystal's structure and ground state.", "The gap in r²SCAN is typically 20 to 30% too narrow, by our tests."], "caution": "Some of these results are doubtful; see the notes after them.", "structure": {"cell": {"a": 7.497, "b": 15.114, "c": 7.383}, "sites": [["Mg", "4a", 0.0121, 0.1201, 0], ["Mg", "4a", 0.0177, 0.6267, 0.0233], ["N", "4a", 0.147, 0.714, 0.686], ["N", "4a", 0.1592, 0.2026, 0.658], ["N", "4a", 0.1631, 0.9475, 0.8532], ["N", "4a", 0.1754, 0.4554, 0.8553], ["O", "4a", 0.0317, 0.9419, 0.7502], ["O", "4a", 0.0488, 0.2631, 0.682], ["O", "4a", 0.0476, 0.7243, 0.8204], ["O", "4a", 0.0538, 0.4537, 0.7405], ["O", "4a", 0.1485, 0.769, 0.5606], ["O", "4a", 0.1445, 0.1319, 0.7432], ["O", "4a", 0.1629, 0.0023, 0.9796], ["O", "4a", 0.1788, 0.5156, 0.9704], ["O", "4a", 0.2058, 0.3973, 0.3553], ["O", "4a", 0.2058, 0.8981, 0.3313], ["O", "4a", 0.2152, 0.2126, 0.0491], ["O", "4a", 0.2452, 0.6474, 0.6783]], "relaxed_in": "r²SCAN", "starting_structure": "a calculated one from the Materials Project"}, "values": {"sites": {"Mg1": {"Vzz_1e21_V_per_m2": 0.54, "asymmetry": 0.3, "isotope": "25Mg", "quadrupole_coupling_size_MHz": 2.58, "highest_NQR_line_MHz": 0.76}, "Mg2": {"Vzz_1e21_V_per_m2": 0.45, "asymmetry": 0.94, "isotope": "25Mg", "quadrupole_coupling_size_MHz": 2.14, "highest_NQR_line_MHz": 0.572}, "N1": {"Vzz_1e21_V_per_m2": -0.83, "asymmetry": 0.09, "Vzz_axis": "at 77° to its shortest bond (to O)", "isotope": "14N", "quadrupole_coupling_size_MHz": 0.408, "highest_NQR_line_MHz": 0.316}, "N2": {"Vzz_1e21_V_per_m2": -0.74, "asymmetry": 0.3, "Vzz_axis": "at 80° to its shortest bond (to O)", "isotope": "14N", "quadrupole_coupling_size_MHz": 0.364, "highest_NQR_line_MHz": 0.3}, "N3": {"Vzz_1e21_V_per_m2": -0.85, "asymmetry": 0.03, "Vzz_axis": "at 78° to its shortest bond (to O)", "isotope": "14N", "quadrupole_coupling_size_MHz": 0.42, "highest_NQR_line_MHz": 0.318}, "N4": {"Vzz_1e21_V_per_m2": -0.76, "asymmetry": 0.17, "Vzz_axis": "at 90° to its shortest bond (to O)", "isotope": "14N", "quadrupole_coupling_size_MHz": 0.374, "highest_NQR_line_MHz": 0.296}, "O1": {"Vzz_1e21_V_per_m2": 21.8, "asymmetry": 0.74, "isotope": "17O", "quadrupole_coupling_size_MHz": 13.5, "highest_NQR_line_MHz": 3.73}, "O2": {"Vzz_1e21_V_per_m2": 21.7, "asymmetry": 0.73, "isotope": "17O", "quadrupole_coupling_size_MHz": 13.4, "highest_NQR_line_MHz": 3.72}, "O3": {"Vzz_1e21_V_per_m2": 21.7, "asymmetry": 0.68, "isotope": "17O", "quadrupole_coupling_size_MHz": 13.4, "highest_NQR_line_MHz": 3.75}, "O4": {"Vzz_1e21_V_per_m2": 21.8, "asymmetry": 0.75, "isotope": "17O", "quadrupole_coupling_size_MHz": 13.5, "highest_NQR_line_MHz": 3.72}, "O5": {"Vzz_1e21_V_per_m2": 21.7, "asymmetry": 0.77, "isotope": "17O", "quadrupole_coupling_size_MHz": 13.5, "highest_NQR_line_MHz": 3.7}, "O6": {"Vzz_1e21_V_per_m2": 21.6, "asymmetry": 0.75, "isotope": "17O", "quadrupole_coupling_size_MHz": 13.4, "highest_NQR_line_MHz": 3.68}, "O7": {"Vzz_1e21_V_per_m2": 21.8, "asymmetry": 0.72, "isotope": "17O", "quadrupole_coupling_size_MHz": 13.5, "highest_NQR_line_MHz": 3.74}, "O8": {"Vzz_1e21_V_per_m2": 21.5, "asymmetry": 0.75, "isotope": "17O", "quadrupole_coupling_size_MHz": 13.3, "highest_NQR_line_MHz": 3.68}, "O9": {"Vzz_1e21_V_per_m2": 22.0, "asymmetry": 0.72, "isotope": "17O", "quadrupole_coupling_size_MHz": 13.6, "highest_NQR_line_MHz": 3.77}, "O10": {"Vzz_1e21_V_per_m2": 21.5, "asymmetry": 0.72, "isotope": "17O", "quadrupole_coupling_size_MHz": 13.3, "highest_NQR_line_MHz": 3.69}, "O11": {"Vzz_1e21_V_per_m2": 21.5, "asymmetry": 0.7, "isotope": "17O", "quadrupole_coupling_size_MHz": 13.3, "highest_NQR_line_MHz": 3.7}, "O12": {"Vzz_1e21_V_per_m2": 21.7, "asymmetry": 0.72, "isotope": "17O", "quadrupole_coupling_size_MHz": 13.4, "highest_NQR_line_MHz": 3.72}}}, "ground_state": {"method": "r²SCAN", "program": "dft", "energy_above_hull_meV_per_atom": 7, "magnetic_order": "none"}, "notes_on_the_results": {"notes": ["By Löwdin's projections, N1's p orbital along the axis of Vzz holds 1.14 electrons, and the two across it 0.98 each on average; N3's p orbital along the axis of Vzz holds 1.14 electrons, and the two across it 0.98 each on average; N4's p orbital along the axis of Vzz holds 1.14 electrons, and the two across it 0.98 each on average. These counts move charge from anions to cations, so they compare only between sites with like neighbours, and to about 0.03 electron. In our tests an imbalance of under 0.2 electron followed the gradient poorly.", "Where the asymmetry is near 1, Vzz's sign and axis say little.", "The remaining notes are on the crystal's structure and ground state.", "The crystal lies 7 meV per atom above another structure of this formula, one from the Materials Project in space group Pa-3."]}, "run_times": {"this_property": ["r²SCAN single point with electric field gradients (72 atoms, 48 k-points): 59 s on 16 vCPUs (Intel Xeon).", "r²SCAN single point (72 atoms, 48 k-points): 92 s on 16 vCPUs (Intel Xeon).", "Together these used 40 vCPU-minutes."]}}